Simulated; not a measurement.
{"formula": "AgIn5S8", "space_group": "P-42m", "property": "large polarons", "method": {"name": "r²SCAN+rVV10, by Fröhlich's model and Feynman's solution of it, from the band masses, the Born charges and the vibrations at Γ, with the response to a field in r²SCAN", "program": "dft", "known_error": "In our tests on six simple semiconductors and halides, the electrons' coupling lay within 20% of the value that follows from measurements in five (listed by Devreese, arXiv:cond-mat/0004497) and was half of it in CuCl (whose measured phonon we took from memory), and holes, edges of d or f bands and compounds of Pb, Bi or Po weren't tested."}, "notes": ["Spin–orbit coupling is left out. Where an edge is made of the levels of In, other than s levels, it can change that carrier's mass severalfold, and the other values change with the mass.", "Masses are in electron masses, at the polar phonons' energy from each band edge, and α is the Fröhlich coupling. The model leaves out short-range forces, which can trap a carrier whatever its α.", "The remaining notes are on the crystal's structure and ground state.", "r²SCAN+rVV10 puts Cu's and Ag's filled d levels too high, so such a compound's gap is typically 0.6 to 1.1 eV too narrow, and can close."], "caution": "Some of these results are doubtful; see the notes after them.", "structure": {"cell": {"a": 5.57, "c": 11.335}, "sites": [["Ag", "1a", 0, 0, 0], ["In", "1b", 0.5, 0.5, 0.5], ["In", "4m", 0, 0.5, 0.2463], ["S", "4n", 0.2307, 0.2307, 0.3866], ["S", "4n", 0.271, 0.271, 0.8784]], "relaxed_in": "r²SCAN+rVV10", "starting_structure": "a calculated one from the Open Quantum Materials Database"}, "values": {"electron_frohlich_coupling": 0.766, "electron_polaron_binding_meV": 20, "electron_polaron_mass_m_e": 0.23, "hole_frohlich_coupling": 2.57, "hole_polaron_binding_meV": 68, "hole_polaron_mass_m_e": 3.8, "mean_longitudinal_polar_phonon_meV": 26}, "ground_state": {"method": "r²SCAN+rVV10", "program": "dft", "energy_above_hull_meV_per_atom": 64, "magnetic_order": "none"}, "notes_on_the_results": {"notes": ["ε∞ is 5.89 and ε₀ is 10.0, and 1/ε∞ − 1/ε₀, as a mean over directions, is 0.0698. The longitudinal polar modes that screen most lie between 6 and 44 meV. One mean stands for them only roughly.", "Electrons, at Γ: the conductivity mass is 0.20, and α uses ⟨√m⟩² = 0.20. Summed over the polar modes, α is 0.77, and with a mean phonon of 26 meV the length √(ħ/2mω) is 27.5 Å. The polaron is bound by 19.8 meV, and its mass is 0.23.", "Holes, at A: the conductivity mass is 1.6, and α uses ⟨√m⟩² = 2.3, over 2 bands. Summed over the polar modes, α is 2.57, and with a mean phonon of 26 meV the length √(ħ/2mω) is 7.9 Å. The polaron is bound by 68.4 meV, and its mass is 3.8. With the band's anisotropy, the coupling is taken to add to the polaron's mass as α = 3.78 would in a round band. The bands' mixing, which is left out, would make the polaron heavier. By direction and band, the masses run from about 0.44 to 17 or more, so one mass stands for them only roughly.", "With so narrow a calculated gap, ε∞ and a light band's mass can be far off, and the polarons' values with them.", "The remaining notes are on the crystal's structure and ground state.", "The crystal lies 64 meV per atom above another structure of this formula, one from the Materials Project in space group F-43m."]}, "run_times": {"this_property": ["r²SCAN+rVV10 finite-difference Γ-point phonons with their ground state (14 atoms, 64 k-points): 99 s on 16 vCPUs (Intel Xeon).", "r²SCAN DFPT permittivity and Born charges with their ground state (14 atoms, 64 k-points, further k-points of its own for the field's response): 53 s on 16 vCPUs (Intel Xeon).", "r²SCAN+rVV10 single point with band energies, 2 runs (14 atoms, 32 k-points, bands at 49 k-points): 13 to 14 s each on 16 vCPUs (Intel Xeon).", "Together these used 48 vCPU-minutes."]}}